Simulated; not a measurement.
{"material": "amorphous Ni₅₁Zr₄₉", "family": "amorphous metals", "design": {"base": "Ni", "second": "Zr", "second_percent": 49, "third": null, "third_percent": 0, "fourth": null, "fourth_percent": 0}, "nominal_atomic_percent": {"Ni": 51.0, "Zr": 49.0}, "method": "One cell of this glass, which learned potentials quenched from the melt and DFT then relaxed. One cell's values scatter about the glass's. So fast a quench leaves more disorder than a real glass has, and the composition may really crystallise or unmix. VASP then calculated the cells in r²SCAN at one k-point, without spin. A cell counts as relaxed if no force is over 0.15 eV/Å. For the moduli, our DFT code relaxed the atoms of this cell further, to a tolerance of 0.01 eV/Å, in r²SCAN at one k-point, at VASP's volume and with spin treated as in VASP. No atom moved by more than 0.09 Å. Our DFT code then relaxed the atoms again under each of six strains, at ±1%. A cell gives no moduli if an atom then moves by over 0.15 Å. One k-point is coarse for a metal, so a finer mesh could move the moduli either way. The moduli are Voigt's averages, an upper bound. Neighbours are counted within the mean of their solid-angle shells, and their means are over the atoms. The mean bond length averages each kind of bond's median. The formation energy is from the elements' crystals and molecules, whose runs had their own cutoff and k-meshes, with no correction.", "check_against_measurements": {"summary": "Against measurements on amorphous metals, this method's mean error, and its root-mean-square error in a change, were: density 3% high and 9% (31 cases); Young's modulus 9% low and 17% (58 cases, and 2 with no value). Over amorphous materials of all sorts, they were 1% high and 2% for 50 bond lengths, and 1% high and 13% for 53 coordination numbers. No formation energy or thermal conductivity was compared. Magnetisations were compared almost only for alloys rich in Fe, Co and Ni. The spins start parallel, so a dilute alloy can keep a moment here and really be no ferromagnet, as Co₄₅Y₅₅ did, with 0.12 T. Moduli for which DFT relaxed the atoms under strain, as here, weren't compared with measurements. In those that were, a learned potential proposed how the atoms shift, which relaxes them less fully, and so gives stiffer values. So this record's method is probably further below measured moduli, on average, than that comparison shows.", "properties": {"density": {"bar": "missed, with an error in a change of 9%, against a bar of 5.5% and 80% for predicting no change", "least_change_taken_as_resolved": "10%"}, "Young's modulus": {"bar": "unchecked", "least_change_taken_as_resolved": "22%"}}}, "atoms_in_the_cell": {"Ni": 51, "Zr": 49}, "density_g_per_cm3": 7.555, "youngs_modulus_gpa": 78.409, "mean_coordination": 12.32, "mean_bond_length_angstrom": 2.863, "formation_energy_ev_per_atom": -0.309, "bulk_modulus_gpa": 136.845, "shear_modulus_gpa": 27.914, "failures": [], "structure_from_the_learned_potential": {"cubic_cell_side_angstrom": 11.818, "positions_angstrom": {"Ni": [[5.189, 0.466, 0.481], [7.084, 3.765, 9.617], [5.021, 5.342, 2.881], [0.035, 8.157, 3.282], [2.709, 6.706, 2.875], [2.261, 8.89, 9.295], [0.21, 1.068, 0.764], [5.698, 7.896, 10.789], [11.035, 9.607, 1.083], [7.408, 8.652, 9.206], [2.1, 11.52, 5.149], [8.155, 11.689, 9.305], [0.387, 8.144, 10.924], [5.169, 8.698, 5.99], [9.324, 7.08, 3.279], [10.668, 4.941, 8.083], [0.023, 2.896, 7.895], [0.924, 6.008, 0.598], [3.081, 10.644, 1.345], [2.542, 7.903, 6.907], [10.545, 11.421, 9.183], [10.176, 11.456, 2.417], [5.99, 1.241, 4.101], [7.998, 7.257, 11.229], [1.647, 2.529, 2.278], [2.447, 4.611, 4.076], [8.109, 5.681, 4.954], [8.406, 3.2, 1.353], [0.366, 9.882, 8.345], [10.345, 8.623, 7.167], [8.098, 2.789, 3.796], [10.433, 4.607, 1.11], [3.146, 4.233, 10.419], [3.448, 3.746, 6.203], [6.159, 6.16, 6.541], [11.366, 0.155, 4.871], [3.989, 2.999, 3.827], [3.056, 5.596, 8.125], [10.039, 2.451, 11.607], [6.958, 6.256, 9.107], [4.856, 2.776, 11.109], [9.142, 0.551, 4.485], [1.296, 6.912, 4.949], [0.238, 1.375, 10.078], [6.717, 1.743, 8.457], [2.331, 11.803, 9.307], [4.64, 11.016, 5.126], [1.064, 4.81, 9.171], [9.715, 4.579, 3.544], [9.336, 6.87, 8.746], [11.216, 5.947, 10.457]], "Zr": [[7.352, 1.836, 11.185], [2.362, 2.604, 8.66], [7.045, 10.567, 4.831], [0.828, 11.15, 2.736], [5.116, 4.108, 8.2], [10.425, 7.174, 0.935], [6.328, 10.702, 7.747], [4.819, 7.662, 8.372], [1.701, 8.443, 1.292], [1.118, 4.825, 6.469], [0.531, 9.375, 5.708], [5.705, 5.26, 11.258], [0.481, 3.599, 11.376], [0.354, 7.23, 8.371], [10.276, 2.932, 5.723], [9.835, 9.032, 9.985], [10.667, 2.233, 2.585], [9.78, 9.471, 4.015], [4.348, 1.415, 6.334], [9.796, 11.721, 11.664], [3.213, 10.363, 7.29], [0.795, 10.698, 10.945], [4.761, 0.71, 9.543], [0.294, 5.293, 3.043], [2.731, 1.312, 0.069], [6.867, 10.43, 11.088], [8.988, 4.897, 10.726], [5.493, 10.318, 2.21], [8.201, 4.668, 7.412], [3.074, 4.483, 1.357], [3.855, 6.279, 5.413], [7.564, 1.577, 6.23], [7.827, 0.566, 2.24], [7.881, 8.03, 6.793], [1.434, 2.192, 4.854], [5.732, 2.85, 1.853], [3.887, 9.824, 10.869], [6.539, 7.581, 4.004], [2.727, 6.699, 10.586], [3.223, 9.112, 4.075], [9.622, 2.092, 8.939], [4.783, 7.523, 1.357], [6.086, 4.035, 4.88], [7.668, 5.521, 2.059], [10.452, 6.504, 5.615], [3.629, 0.671, 3.131], [9.469, 10.984, 6.88], [8.132, 8.96, 1.413], [0.5, 0.433, 7.368]]}}, "structure_relaxed_by_dft": {"cubic_cell_side_angstrom": 11.794, "positions_angstrom": {"Ni": [[5.15, 0.48, 0.478], [7.059, 3.764, 9.528], [5.032, 5.331, 2.852], [0.058, 8.136, 3.295], [2.876, 6.72, 3.023], [2.322, 8.921, 9.26], [0.244, 1.011, 0.808], [5.84, 7.861, 10.764], [11.018, 9.605, 1.053], [7.467, 8.675, 9.144], [2.104, 11.525, 5.118], [8.147, 11.694, 9.196], [0.463, 8.131, 10.911], [5.161, 8.691, 5.972], [9.373, 7.014, 3.29], [10.626, 4.906, 8.059], [0.003, 2.892, 8.099], [0.879, 5.912, 0.392], [3.071, 10.581, 1.389], [2.547, 7.971, 6.904], [10.545, 11.309, 9.112], [10.096, 11.368, 2.423], [5.99, 1.239, 4.084], [8.126, 7.177, 11.11], [1.602, 2.578, 2.278], [2.464, 4.6, 4.08], [8.065, 5.718, 4.953], [8.313, 3.15, 1.34], [0.431, 9.88, 8.27], [10.34, 8.616, 7.127], [8.069, 2.804, 3.831], [10.363, 4.588, 1.194], [3.026, 4.278, 10.514], [3.355, 3.726, 6.254], [6.152, 6.182, 6.501], [11.323, 0.189, 4.851], [3.995, 2.981, 3.883], [2.958, 5.661, 8.147], [9.967, 2.372, 11.64], [6.97, 6.234, 9.016], [4.792, 2.801, 10.998], [9.093, 0.575, 4.451], [1.277, 6.901, 5.003], [0.225, 1.29, 10.114], [6.452, 1.851, 8.368], [2.297, 11.759, 9.259], [4.655, 11.023, 5.108], [0.991, 4.898, 9.282], [9.751, 4.525, 3.687], [9.31, 6.845, 8.627], [11.022, 6.116, 10.358]], "Zr": [[7.302, 1.834, 11.103], [2.372, 2.639, 8.719], [7.053, 10.522, 4.785], [0.791, 11.048, 2.753], [5.033, 4.238, 8.167], [10.467, 7.169, 0.956], [6.335, 10.708, 7.687], [4.88, 7.707, 8.367], [1.739, 8.326, 1.356], [1.041, 4.747, 6.508], [0.539, 9.39, 5.688], [5.755, 5.241, 11.234], [0.385, 3.527, 11.327], [0.414, 7.237, 8.356], [10.263, 2.83, 5.746], [9.864, 8.965, 9.964], [10.653, 2.231, 2.566], [9.744, 9.355, 3.991], [4.344, 1.435, 6.32], [9.768, 11.651, 11.606], [3.23, 10.372, 7.229], [0.822, 10.64, 10.956], [4.712, 0.649, 9.546], [0.317, 5.327, 3.047], [2.728, 1.359, 0.047], [6.865, 10.456, 11.043], [8.981, 4.8, 10.693], [5.527, 10.345, 2.195], [8.168, 4.585, 7.324], [3.023, 4.555, 1.354], [3.81, 6.256, 5.534], [7.552, 1.533, 6.29], [7.811, 0.61, 2.198], [7.866, 7.999, 6.706], [1.387, 2.212, 4.82], [5.661, 2.838, 1.799], [3.928, 9.765, 10.93], [6.477, 7.531, 3.953], [2.858, 6.779, 10.593], [3.27, 9.117, 4.046], [9.591, 2.006, 8.915], [4.865, 7.547, 1.328], [6.078, 4.021, 4.854], [7.709, 5.473, 2.064], [10.429, 6.426, 5.676], [3.572, 0.69, 3.112], [9.452, 10.967, 6.79], [8.056, 8.844, 1.341], [0.521, 0.485, 7.332]]}}, "run_times": ["tight r²SCAN relaxation in our DFT code, 6 runs (100 atoms): 53 to 341 s each on 16 vCPUs (AMD EPYC, Intel Xeon).", "r²SCAN relaxations in our DFT code at a strain of each sign, 19 runs (100 atoms): 65 to 421 s each on 16 vCPUs (AMD EPYC, Intel Xeon)."]}